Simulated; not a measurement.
{"formula": "GaN", "space_group": "F-43m", "property": "optical phonons", "units": {"highest phonon at Γ without LO–TO splitting": "cm⁻¹", "TO phonon at Γ": "cm⁻¹", "highest phonon at Γ with LO–TO splitting": "cm⁻¹", "LO phonon at Γ": "cm⁻¹"}, "notes": ["The starting structure is a calculated one from the Open Quantum Materials Database, with 2 atoms in the primitive cell.", "A method without structure_from relaxed the crystal itself. Its time sums all of its runs on this crystal, with any search of magnetic orders. A method with structure_from starts from that ground state, whose runs its time leaves out, and so does one with relaxed_again_from, which then relaxes the crystal by its own method. Runs on elements and free atoms, which many crystals share, are mostly left out too. Machines differ, so like runs' times can differ severalfold. K-points are counted before symmetry."], "caution": "Some of these results are doubtful; see the notes after them.", "calculated": {"learned potentials": [{"method": "PET-MAD, harmonic, on a structure that the potential relaxed and DFT didn't", "program": "the learned potential PET-MAD", "relaxed_again_from": "r²SCAN", "calculation": "harmonic phonons in a learned potential", "values": {"highest phonon at Γ without LO–TO splitting": 550, "TO phonon at Γ": 550}, "vCPU_hours": 0.028, "longest_run": "phonopy, phonon dispersion from given force constants (2 atoms): 2 s on 4 vCPUs (Intel Xeon)"}, {"method": "PET-OMAD, harmonic, on a structure that the potential relaxed and DFT didn't", "program": "the learned potential PET-OMAD", "relaxed_again_from": "r²SCAN", "calculation": "harmonic phonons in a learned potential", "values": {"highest phonon at Γ without LO–TO splitting": 531, "TO phonon at Γ": 531}, "vCPU_hours": 0.02, "longest_run": "phonopy, phonon spectrum and thermal properties from given force constants (2 atoms): 2 s on 4 vCPUs (Intel Xeon)"}, {"method": "PET-OMat, harmonic, on a structure that the potential relaxed and DFT didn't", "program": "the learned potential PET-OMat", "relaxed_again_from": "r²SCAN", "calculation": "harmonic phonons in a learned potential", "values": {"highest phonon at Γ without LO–TO splitting": 513, "TO phonon at Γ": 513}, "vCPU_hours": 0.019, "longest_run": "phonopy, phonon spectrum and thermal properties from given force constants (2 atoms): 2 s on 4 vCPUs (Intel Xeon)"}], "the local density approximation": [{"method": "LDA", "program": "our DFT code", "structure_from": "LDA", "calculation": "lattice dynamics at Γ", "values": {"highest phonon at Γ without LO–TO splitting": 553, "TO phonon at Γ": 553}, "vCPU_hours": 0.0044, "longest_run": "Our DFT code, LDA DFPT Γ-point phonons with their ground state (2 atoms, 9×9×9 k-mesh): 4 s on 4 vCPUs (AMD EPYC)"}, {"method": "LDA", "program": "our DFT code", "structure_from": "LDA", "calculation": "the dielectric response", "values": {"highest phonon at Γ with LO–TO splitting": 732, "LO phonon at Γ": 732}, "vCPU_hours": 0.013, "longest_run": "Our DFT code, LDA DFPT Γ-point phonons, permittivity and Born charges with their ground state (2 atoms, 9×9×9 k-mesh, 10×10×10 k-mesh for the field's response in a reduced basis): 12 s on 4 vCPUs (AMD EPYC)"}], "GGAs": [{"method": "AM05", "program": "VASP 6.6.1", "structure_from": "AM05", "calculation": "lattice dynamics at Γ", "values": {"highest phonon at Γ without LO–TO splitting": 535, "TO phonon at Γ": 535}}, {"method": "BLYP", "program": "our DFT code", "structure_from": "BLYP", "calculation": "lattice dynamics at Γ", "values": {"highest phonon at Γ without LO–TO splitting": 498, "TO phonon at Γ": 498}, "vCPU_hours": 0.0056, "longest_run": "Our DFT code, BLYP DFPT Γ-point phonons with their ground state (2 atoms, 10×10×10 k-mesh): 5 s on 4 vCPUs (AMD EPYC)"}, {"method": "BLYP", "program": "our DFT code", "structure_from": "BLYP", "calculation": "the dielectric response", "caution": "Some of these results are doubtful; see the notes after them.", "values": {"highest phonon at Γ with LO–TO splitting": 672, "LO phonon at Γ": 672}, "vCPU_hours": 0.022, "longest_run": "Our DFT code, BLYP DFPT Γ-point phonons, permittivity and Born charges with their ground state (2 atoms, 10×10×10 k-mesh, 10×10×10 k-mesh for the field's response in a reduced basis): 20 s on 4 vCPUs (AMD EPYC)", "notes_on_the_results": {"notes": ["In BLYP, whose gaps are usually too narrow, the least direct gap is only 1.43 eV, so ε∞, which screens the LO–TO splitting, may be too large."]}}, {"method": "PBE", "program": "our DFT code", "structure_from": "PBE", "calculation": "lattice dynamics at Γ", "values": {"highest phonon at Γ without LO–TO splitting": 517, "TO phonon at Γ": 517}, "vCPU_hours": 0.0067, "longest_run": "Our DFT code, PBE DFPT Γ-point phonons with their ground state (2 atoms, 9×9×9 k-mesh): 6 s on 4 vCPUs (Intel Xeon)"}, {"method": "PBE", "program": "our DFT code", "structure_from": "PBE", "calculation": "the dielectric response", "values": {"highest phonon at Γ with LO–TO splitting": 691, "LO phonon at Γ": 691}, "vCPU_hours": 0.069, "longest_run": "Our DFT code, PBE DFPT Γ-point phonons, permittivity and Born charges with their ground state (2 atoms, 9×9×9 k-mesh, 10×10×10 k-mesh for the field's response in a reduced basis): 62 s on 4 vCPUs (Intel Xeon)"}, {"method": "PBEsol", "program": "our DFT code", "structure_from": "PBEsol", "calculation": "lattice dynamics at Γ", "values": {"highest phonon at Γ without LO–TO splitting": 537, "TO phonon at Γ": 537}, "vCPU_hours": 0.0044, "longest_run": "Our DFT code, PBEsol DFPT Γ-point phonons with their ground state (2 atoms, 9×9×9 k-mesh): 4 s on 4 vCPUs (AMD EPYC)"}, {"method": "PBEsol", "program": "our DFT code", "structure_from": "PBEsol", "calculation": "the dielectric response", "values": {"highest phonon at Γ with LO–TO splitting": 712, "LO phonon at Γ": 712}, "vCPU_hours": 0.02, "longest_run": "Our DFT code, PBEsol DFPT Γ-point phonons, permittivity and Born charges with their ground state (2 atoms, 9×9×9 k-mesh, 10×10×10 k-mesh for the field's response in a reduced basis): 18 s on 4 vCPUs (AMD EPYC)"}, {"method": "revPBE", "program": "our DFT code", "structure_from": "revPBE", "calculation": "lattice dynamics at Γ", "values": {"highest phonon at Γ without LO–TO splitting": 507, "TO phonon at Γ": 507}, "vCPU_hours": 0.0056, "longest_run": "Our DFT code, revPBE DFPT Γ-point phonons with their ground state (2 atoms, 10×10×10 k-mesh): 5 s on 4 vCPUs (AMD EPYC)"}, {"method": "revPBE", "program": "our DFT code", "structure_from": "revPBE", "calculation": "the dielectric response", "caution": "Some of these results are doubtful; see the notes after them.", "values": {"highest phonon at Γ with LO–TO splitting": 681, "LO phonon at Γ": 681}, "vCPU_hours": 0.024, "longest_run": "Our DFT code, revPBE DFPT Γ-point phonons, permittivity and Born charges with their ground state (2 atoms, 10×10×10 k-mesh, 10×10×10 k-mesh for the field's response in a reduced basis): 22 s on 4 vCPUs (AMD EPYC)", "notes_on_the_results": {"notes": ["In revPBE, whose gaps are usually too narrow, the least direct gap is only 1.46 eV, so ε∞, which screens the LO–TO splitting, may be too large."]}}, {"method": "RPBE", "program": "our DFT code", "structure_from": "RPBE", "calculation": "lattice dynamics at Γ", "values": {"highest phonon at Γ without LO–TO splitting": 503, "TO phonon at Γ": 503}, "vCPU_hours": 0.0033, "longest_run": "Our DFT code, RPBE DFPT Γ-point phonons with their ground state (2 atoms, 10×10×10 k-mesh): 3 s on 4 vCPUs (AMD EPYC)"}, {"method": "RPBE", "program": "our DFT code", "structure_from": "RPBE", "calculation": "the dielectric response", "caution": "Some of these results are doubtful; see the notes after them.", "values": {"highest phonon at Γ with LO–TO splitting": 676, "LO phonon at Γ": 676}, "vCPU_hours": 0.021, "longest_run": "Our DFT code, RPBE DFPT Γ-point phonons, permittivity and Born charges with their ground state (2 atoms, 10×10×10 k-mesh, 10×10×10 k-mesh for the field's response in a reduced basis): 19 s on 4 vCPUs (AMD EPYC)", "notes_on_the_results": {"notes": ["In RPBE, whose gaps are usually too narrow, the least direct gap is only 1.44 eV, so ε∞, which screens the LO–TO splitting, may be too large."]}}], "GGAs with dispersion forces": [{"method": "BEEF-vdW", "program": "VASP 6.6.1", "structure_from": "BEEF-vdW", "calculation": "lattice dynamics at Γ", "values": {"highest phonon at Γ without LO–TO splitting": 512, "TO phonon at Γ": 512}}, {"method": "optB86b-vdW", "program": "VASP 6.6.1", "structure_from": "optB86b-vdW", "calculation": "lattice dynamics at Γ", "values": {"highest phonon at Γ without LO–TO splitting": 529, "TO phonon at Γ": 529}}, {"method": "optB88-vdW", "program": "VASP 6.6.1", "structure_from": "optB88-vdW", "calculation": "lattice dynamics at Γ", "values": {"highest phonon at Γ without LO–TO splitting": 523, "TO phonon at Γ": 523}}, {"method": "PBE+D3", "program": "our DFT code", "structure_from": "PBE+D3", "calculation": "lattice dynamics at Γ", "values": {"highest phonon at Γ without LO–TO splitting": 533, "TO phonon at Γ": 533}, "vCPU_hours": 0.0022, "longest_run": "Our DFT code, PBE+D3 DFPT Γ-point phonons with their ground state (2 atoms, 9×9×9 k-mesh): 2 s on 4 vCPUs (Intel Xeon)"}, {"method": "PBE+D3", "program": "our DFT code", "structure_from": "PBE+D3", "calculation": "the dielectric response", "values": {"highest phonon at Γ with LO–TO splitting": 709, "LO phonon at Γ": 709}, "vCPU_hours": 0.024, "longest_run": "Our DFT code, PBE+D3 DFPT Γ-point phonons, permittivity and Born charges with their ground state (2 atoms, 9×9×9 k-mesh, 10×10×10 k-mesh for the field's response in a reduced basis): 22 s on 4 vCPUs (Intel Xeon)"}, {"method": "rev-vdW-DF2", "program": "VASP 6.6.1", "structure_from": "rev-vdW-DF2", "calculation": "lattice dynamics at Γ", "values": {"highest phonon at Γ without LO–TO splitting": 527, "TO phonon at Γ": 527}}, {"method": "revPBE+D3", "program": "our DFT code", "structure_from": "revPBE+D3", "calculation": "lattice dynamics at Γ", "values": {"highest phonon at Γ without LO–TO splitting": 539, "TO phonon at Γ": 539}, "vCPU_hours": 0.0044, "longest_run": "Our DFT code, revPBE+D3 DFPT Γ-point phonons with their ground state (2 atoms, 9×9×9 k-mesh): 4 s on 4 vCPUs (AMD EPYC)"}, {"method": "revPBE+D3", "program": "our DFT code", "structure_from": "revPBE+D3", "calculation": "the dielectric response", "values": {"highest phonon at Γ with LO–TO splitting": 715, "LO phonon at Γ": 715}, "vCPU_hours": 0.017, "longest_run": "Our DFT code, revPBE+D3 DFPT Γ-point phonons, permittivity and Born charges with their ground state (2 atoms, 9×9×9 k-mesh, 10×10×10 k-mesh for the field's response in a reduced basis): 15 s on 4 vCPUs (AMD EPYC)"}, {"method": "rVV10", "program": "VASP 6.6.1", "structure_from": "rVV10", "calculation": "lattice dynamics at Γ", "values": {"highest phonon at Γ without LO–TO splitting": 510, "TO phonon at Γ": 510}}, {"method": "vdW-DF-cx", "program": "VASP 6.6.1", "structure_from": "vdW-DF-cx", "calculation": "lattice dynamics at Γ", "values": {"highest phonon at Γ without LO–TO splitting": 534, "TO phonon at Γ": 534}}, {"method": "vdW-DF2", "program": "VASP 6.6.1", "structure_from": "vdW-DF2", "calculation": "lattice dynamics at Γ", "values": {"highest phonon at Γ without LO–TO splitting": 485, "TO phonon at Γ": 485}}, {"method": "vdW-DF3-opt2", "program": "VASP 6.6.1", "structure_from": "vdW-DF3-opt2", "calculation": "lattice dynamics at Γ", "values": {"highest phonon at Γ without LO–TO splitting": 529, "TO phonon at Γ": 529}}], "meta-GGAs": [{"method": "LAK", "program": "VASP 6.6.1", "structure_from": "LAK", "calculation": "lattice dynamics at Γ", "values": {"highest phonon at Γ without LO–TO splitting": 541, "TO phonon at Γ": 541}}, {"method": "MS2", "program": "VASP 6.6.1", "structure_from": "MS2", "calculation": "lattice dynamics at Γ", "values": {"highest phonon at Γ without LO–TO splitting": 550, "TO phonon at Γ": 550}}, {"method": "OFR2", "program": "VASP 6.6.1", "structure_from": "OFR2", "calculation": "lattice dynamics at Γ", "values": {"highest phonon at Γ without LO–TO splitting": 541, "TO phonon at Γ": 541}}, {"method": "revTPSS", "program": "VASP 6.6.1", "structure_from": "revTPSS", "calculation": "lattice dynamics at Γ", "values": {"highest phonon at Γ without LO–TO splitting": 530, "TO phonon at Γ": 530}}, {"method": "r²SCAN", "program": "our DFT code", "structure_from": "r²SCAN", "calculation": "lattice dynamics at Γ", "values": {"highest phonon at Γ without LO–TO splitting": 546, "TO phonon at Γ": 546}, "vCPU_hours": 0.014, "longest_run": "Our DFT code, r²SCAN DFPT Γ-point phonons with their ground state (2 atoms, 9×9×9 k-mesh): 13 s on 4 vCPUs (AMD EPYC)"}, {"method": "r²SCAN", "program": "our DFT code", "structure_from": "r²SCAN", "calculation": "the dielectric response", "values": {"highest phonon at Γ with LO–TO splitting": 734, "LO phonon at Γ": 734}, "vCPU_hours": 0.042, "longest_run": "Our DFT code, r²SCAN DFPT Γ-point phonons, permittivity and Born charges with their ground state (2 atoms, 9×9×9 k-mesh, 10×10×10 k-mesh for the field's response in a reduced basis, 14×14×14 k-mesh for the sum of the electric susceptibility): 38 s on 4 vCPUs (AMD EPYC)"}, {"method": "r²SCAN", "program": "VASP 6.6.1", "structure_from": "r²SCAN", "calculation": "the dielectric response", "notes": ["VASP calculated the response to a field from finite fields, and the vibrations at Γ from displacements in r²SCAN, for the crystal as our DFT code relaxed it."], "values": {"highest phonon at Γ with LO–TO splitting": 737, "LO phonon at Γ": 737}}, {"method": "r²SCAN+D3", "program": "our DFT code", "structure_from": "r²SCAN+D3", "calculation": "lattice dynamics at Γ", "values": {"highest phonon at Γ without LO–TO splitting": 553, "TO phonon at Γ": 553}, "vCPU_hours": 0.013, "longest_run": "Our DFT code, r²SCAN+D3 DFPT Γ-point phonons with their ground state (2 atoms, 9×9×9 k-mesh): 12 s on 4 vCPUs (AMD EPYC)"}, {"method": "r²SCAN+D3", "program": "our DFT code", "structure_from": "r²SCAN+D3", "calculation": "the dielectric response", "values": {"highest phonon at Γ with LO–TO splitting": 742, "LO phonon at Γ": 742}, "vCPU_hours": 0.033, "longest_run": "Our DFT code, r²SCAN+D3 DFPT Γ-point phonons, permittivity and Born charges with their ground state (2 atoms, 9×9×9 k-mesh, 10×10×10 k-mesh for the field's response in a reduced basis): 30 s on 4 vCPUs (AMD EPYC)"}, {"method": "r²SCAN+D4", "program": "our DFT code", "structure_from": "r²SCAN+D4", "calculation": "lattice dynamics at Γ", "values": {"highest phonon at Γ without LO–TO splitting": 554, "TO phonon at Γ": 554}, "vCPU_hours": 0.0067, "longest_run": "Our DFT code, r²SCAN+D4 finite-difference Γ-point phonons with their ground state (2 atoms, 9×9×9 k-mesh): 6 s on 4 vCPUs (AMD EPYC)"}, {"method": "r²SCAN+D4", "program": "our DFT code", "structure_from": "r²SCAN+D4", "calculation": "the dielectric response", "values": {"highest phonon at Γ with LO–TO splitting": 743, "LO phonon at Γ": 743}, "vCPU_hours": 0.036, "longest_run": "Our DFT code, r²SCAN DFPT permittivity and Born charges with their ground state (2 atoms, 9×9×9 k-mesh, 10×10×10 k-mesh for the field's response in a reduced basis): 26 s on 4 vCPUs (AMD EPYC)"}, {"method": "r²SCAN+rVV10", "program": "our DFT code", "structure_from": "r²SCAN+rVV10", "calculation": "lattice dynamics at Γ", "values": {"highest phonon at Γ without LO–TO splitting": 552, "TO phonon at Γ": 552}, "vCPU_hours": 0.014, "longest_run": "Our DFT code, r²SCAN+rVV10 finite-difference Γ-point phonons with their ground state (2 atoms, 9×9×9 k-mesh): 13 s on 4 vCPUs (AMD EPYC)"}, {"method": "r²SCAN+rVV10", "program": "our DFT code", "structure_from": "r²SCAN+rVV10", "calculation": "the dielectric response", "values": {"highest phonon at Γ with LO–TO splitting": 740, "LO phonon at Γ": 740}, "vCPU_hours": 0.043, "longest_run": "Our DFT code, r²SCAN DFPT permittivity and Born charges with their ground state (2 atoms, 9×9×9 k-mesh, 10×10×10 k-mesh for the field's response in a reduced basis): 26 s on 4 vCPUs (AMD EPYC)"}, {"method": "r²SCAN-L", "program": "VASP 6.6.1", "structure_from": "r²SCAN-L", "calculation": "lattice dynamics at Γ", "values": {"highest phonon at Γ without LO–TO splitting": 532, "TO phonon at Γ": 532}}, {"method": "SCAN", "program": "VASP 6.6.1", "structure_from": "SCAN", "calculation": "lattice dynamics at Γ", "values": {"highest phonon at Γ without LO–TO splitting": 547, "TO phonon at Γ": 547}}], "hybrid functionals": [{"method": "B3LYP", "program": "our DFT code", "structure_from": "B3LYP", "calculation": "lattice dynamics at Γ", "values": {"highest phonon at Γ without LO–TO splitting": 532, "TO phonon at Γ": 532}, "vCPU_hours": 0.24, "longest_run": "Our DFT code, B3LYP DFPT Γ-point phonons with their ground state (2 atoms, 9×9×9 k-mesh): 53 s on 16 vCPUs (AMD EPYC)"}, {"method": "B3LYP", "program": "our DFT code", "structure_from": "B3LYP", "calculation": "the dielectric response", "caution": "Some of these results are doubtful; see the notes after them.", "values": {"highest phonon at Γ with LO–TO splitting": 730, "LO phonon at Γ": 730}, "vCPU_hours": 0.49, "longest_run": "Our DFT code, B3LYP DFPT Γ-point phonons with their ground state (2 atoms, 9×9×9 k-mesh): 53 s on 16 vCPUs (AMD EPYC)", "notes_on_the_results": {"notes": ["The field's k-mesh was a little too coarse. So the response is corrected by two thirds of the change that r²SCAN shows from that mesh to a converged one, since HSE06's electronic permittivity changed by about that share in our tests."]}}, {"method": "HSE06", "program": "our DFT code", "structure_from": "HSE06", "calculation": "lattice dynamics at Γ", "values": {"highest phonon at Γ without LO–TO splitting": 550, "TO phonon at Γ": 550}, "vCPU_hours": 0.17, "longest_run": "Our DFT code, HSE06 DFPT Γ-point phonons with their ground state (2 atoms, 9×9×9 k-mesh): 39 s on 16 vCPUs (AMD EPYC)"}, {"method": "HSE06", "program": "our DFT code", "structure_from": "HSE06", "calculation": "the dielectric response", "values": {"highest phonon at Γ with LO–TO splitting": 749, "LO phonon at Γ": 749}, "vCPU_hours": 0.32, "longest_run": "Our DFT code, HSE06 DFPT Γ-point phonons with their ground state (2 atoms, 9×9×9 k-mesh): 39 s on 16 vCPUs (AMD EPYC)"}, {"method": "HSE06+D3", "program": "our DFT code", "structure_from": "HSE06+D3", "calculation": "lattice dynamics at Γ", "values": {"highest phonon at Γ without LO–TO splitting": 568, "TO phonon at Γ": 568}, "vCPU_hours": 0.19, "longest_run": "Our DFT code, HSE06+D3 DFPT Γ-point phonons with their ground state (2 atoms, 9×9×9 k-mesh): 43 s on 16 vCPUs (AMD EPYC)"}, {"method": "HSE06+D3", "program": "our DFT code", "structure_from": "HSE06+D3", "calculation": "the dielectric response", "values": {"highest phonon at Γ with LO–TO splitting": 767, "LO phonon at Γ": 767}, "vCPU_hours": 0.37, "longest_run": "Our DFT code, HSE06+D3 DFPT Γ-point phonons with their ground state (2 atoms, 9×9×9 k-mesh): 43 s on 16 vCPUs (AMD EPYC)"}, {"method": "HSEsol", "program": "our DFT code", "structure_from": "HSEsol", "calculation": "lattice dynamics at Γ", "values": {"highest phonon at Γ without LO–TO splitting": 564, "TO phonon at Γ": 564}, "vCPU_hours": 0.2, "longest_run": "Our DFT code, HSEsol DFPT Γ-point phonons with their ground state (2 atoms, 9×9×9 k-mesh): 44 s on 16 vCPUs (Intel Xeon)"}, {"method": "HSEsol", "program": "our DFT code", "structure_from": "HSEsol", "calculation": "the dielectric response", "values": {"highest phonon at Γ with LO–TO splitting": 762, "LO phonon at Γ": 762}, "vCPU_hours": 0.32, "longest_run": "Our DFT code, HSEsol DFPT Γ-point phonons with their ground state (2 atoms, 9×9×9 k-mesh): 44 s on 16 vCPUs (Intel Xeon)"}, {"method": "PBE0", "program": "our DFT code", "structure_from": "PBE0", "calculation": "lattice dynamics at Γ", "values": {"highest phonon at Γ without LO–TO splitting": 551, "TO phonon at Γ": 551}, "vCPU_hours": 0.17, "longest_run": "Our DFT code, PBE0 DFPT Γ-point phonons with their ground state (2 atoms, 9×9×9 k-mesh): 38 s on 16 vCPUs (AMD EPYC)"}, {"method": "PBE0", "program": "our DFT code", "structure_from": "PBE0", "calculation": "the dielectric response", "values": {"highest phonon at Γ with LO–TO splitting": 751, "LO phonon at Γ": 751}, "vCPU_hours": 0.4, "longest_run": "Our DFT code, PBE0 DFPT Γ-point phonons with their ground state (2 atoms, 9×9×9 k-mesh): 38 s on 16 vCPUs (AMD EPYC)"}, {"method": "r²SCAN0", "program": "our DFT code", "structure_from": "r²SCAN0", "calculation": "lattice dynamics at Γ", "values": {"highest phonon at Γ without LO–TO splitting": 567, "TO phonon at Γ": 567}, "vCPU_hours": 0.18, "longest_run": "Our DFT code, r²SCAN0 DFPT Γ-point phonons with their ground state (2 atoms, 9×9×9 k-mesh): 40 s on 16 vCPUs (AMD EPYC)"}, {"method": "r²SCAN0", "program": "our DFT code", "structure_from": "r²SCAN0", "calculation": "the dielectric response", "values": {"highest phonon at Γ with LO–TO splitting": 773, "LO phonon at Γ": 773}, "vCPU_hours": 0.36, "longest_run": "Our DFT code, r²SCAN0 DFPT Γ-point phonons with their ground state (2 atoms, 9×9×9 k-mesh): 40 s on 16 vCPUs (AMD EPYC)"}, {"method": "r²SCANh", "program": "our DFT code", "structure_from": "r²SCANh", "calculation": "lattice dynamics at Γ", "values": {"highest phonon at Γ without LO–TO splitting": 555, "TO phonon at Γ": 555}, "vCPU_hours": 0.23, "longest_run": "Our DFT code, r²SCANh DFPT Γ-point phonons with their ground state (2 atoms, 9×9×9 k-mesh): 51 s on 16 vCPUs (AMD EPYC)"}, {"method": "r²SCANh", "program": "our DFT code", "structure_from": "r²SCANh", "calculation": "the dielectric response", "caution": "Some of these results are doubtful; see the notes after them.", "values": {"highest phonon at Γ with LO–TO splitting": 751, "LO phonon at Γ": 751}, "vCPU_hours": 0.39, "longest_run": "Our DFT code, r²SCANh DFPT Γ-point phonons with their ground state (2 atoms, 9×9×9 k-mesh): 51 s on 16 vCPUs (AMD EPYC)", "notes_on_the_results": {"notes": ["The field's k-mesh was a little too coarse. So the response is corrected by two thirds of the change that r²SCAN shows from that mesh to a converged one, since HSE06's electronic permittivity changed by about that share in our tests."]}}]}, "notes_on_the_results": {"notes_on_several_methods": [{"methods": ["LDA in our DFT code, on the structure from LDA", "BLYP in our DFT code, on the structure from BLYP", "PBE in our DFT code, on the structure from PBE", "PBEsol in our DFT code, on the structure from PBEsol", "revPBE in our DFT code, on the structure from revPBE", "RPBE in our DFT code, on the structure from RPBE", "PBE+D3 in our DFT code, on the structure from PBE+D3", "revPBE+D3 in our DFT code, on the structure from revPBE+D3", "r²SCAN in our DFT code, on the structure from r²SCAN", "r²SCAN+D3 in our DFT code, on the structure from r²SCAN+D3"], "note": "The k-mesh may be coarse for the vibrations. It wasn't refined further, since a small error in their forces would change the static permittivity by under 4%."}]}}